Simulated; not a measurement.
{"formula": "Au2AlSn2", "space_group": "Cmc2_1", "property": "relaxed structure and formation energy", "method": {"name": "r²SCAN", "program": "our DFT code", "known_error": "On alloys and other crystals with few anions or none in our tests, it missed measured formation enthalpies by 0.05 eV per atom and volumes by 1.5% on average. Its competing phases and elements may have used any of our builds. Put on one zero, their energies agreed within 0.13 meV per atom in nine of ten, but about one magnetic run in fifty ended in another state."}, "notes": ["A learned potential took the relaxation's first steps, and DFT finished it. No distortion of lower symmetry was looked for, except any that an order of spins or orbitals brings, so the crystal may be unstable against one.", "The values with spin–orbit coupling rest on a further run, with no atom moved. All the others leave it out. In our tests on six compounds, our DFT code and VASP differed by 0.01 eV per atom on average in the coupling's effect on the formation energy.", "The hull is built from a list of measured and predicted phases of these elements, in the same method. Most of those were relaxed by a learned potential and then loosely by DFT, which in a few left the potential's cell as it was.", "In our tests the cohesive energies of 22 transition metals missed by 0.4 eV per atom on average, and a compound carries its elements' errors in proportion.", "The states at the Fermi level are averaged over about 0.1 eV.", "A label such as Au1 counts that element's sites, in the structure's order.", "The formation energy is relative to fcc Au, fcc Al and grey Sn.", "Our list of phases has no other structure of this formula, so none was compared.", "r²SCAN puts grey tin, the reference for Sn, about 0.1 eV per atom too far below white tin, the metal (against the real difference in Mehl et al., arXiv:2010.07168). So a metal's formation energy can be about 0.1 eV too high for each Sn atom, as our fit to measured intermetallics also finds, with a wide scatter. That changes its energy above the hull only where elemental Sn is a competing phase."], "values": {"formation_energy_eV_per_atom": -0.145, "energy_above_hull_meV_per_atom": 83, "cohesive_energy_eV_per_atom": 3.54, "band_gap_eV": 0.0, "states_at_fermi_level_per_eV_per_atom": 0.27, "unenhanced_sommerfeld_coefficient_mJ_per_K2_per_mol_of_atoms": 0.62, "density_g_per_cm3": 9.13, "volume_Å3_per_atom": 23.94, "magnetic_order": "none", "formation_energy_with_spin_orbit_eV_per_atom": -0.163, "band_gap_with_spin_orbit_eV": 0.0, "states_at_fermi_level_with_spin_orbit_per_eV_per_atom": 0.27, "dimensions_of_bonding": 3, "is_polar": true, "nearest_neighbours_Å": {"Au–Al": 2.62, "Au–Sn": 2.76}, "neighbours": {"Au1": "2 Al at 2.62 Å, 4 Sn (2 at 2.76, 1 at 2.78 and 1 at 2.82 Å) and 1 Au at 2.77 Å", "Au2": "2 Al at 2.62 Å, 1 Au at 2.77 Å and 3 Sn (1 at 2.78 and 2 at 2.79 Å)", "Al": "4 Au at 2.62 Å and 3 Sn (1 at 2.79, 1 at 3.15 and 1 at 3.20 Å)", "Sn1": "4 Au (1 at 2.78, 2 at 2.79 and 1 at 2.82 Å), 1 Al at 3.15 Å and 2 Sn at 3.26 Å", "Sn2": "3 Au (2 at 2.76 and 1 at 2.78 Å), 2 Al at 2.79 and 3.20 Å and 2 Sn at 3.26 Å"}, "lowest_mixture_of_other_formulas": [{"formula": "Au2Sn3", "space_group": "Pnma", "share_of_atoms": 0.5, "formation_energy_eV_per_atom": -0.115, "structure_is_from": "our own calculations"}, {"formula": "AuAl2", "space_group": "Fm-3m", "share_of_atoms": 0.3, "formation_energy_eV_per_atom": -0.483, "structure_is_from": "the Materials Project"}, {"formula": "AuSn", "space_group": "P6_3/mmc", "share_of_atoms": 0.2, "formation_energy_eV_per_atom": -0.13, "structure_is_from": "the Materials Project"}], "energy_above_that_mixture_meV_per_atom": 83}, "structure": {"cell": {"a": 4.297, "b": 13.092, "c": 8.512}, "sites": [["Au", "4a", 0, 0.0537, 0], ["Au", "4a", 0, 0.2561, 0.0965], ["Al", "4a", 0, 0.3576, 0.6101], ["Sn", "4a", 0, 0.1228, 0.6909], ["Sn", "4a", 0, 0.4334, 0.916]], "relaxed_in": "r²SCAN", "before_relaxation": {"source": "a calculated one from the Alexandria database", "space_group": "Cmc2_1", "cell": {"a": 4.338, "b": 13.311, "c": 8.519}, "sites": [["Au", "4a", 0, 0.0502, 0], ["Au", "4a", 0, 0.2536, 0.0882], ["Al", "4a", 0, 0.3582, 0.6001], ["Sn", "4a", 0, 0.127, 0.6894], ["Sn", "4a", 0, 0.4314, 0.9082]]}}, "notes_on_the_results": {"notes": ["No lower state came from starting with parallel spins."]}, "run_times": {"relaxation_and_ground_state": ["The learned potential PET-MAD, first guess at the structure, which DFT may not use (10 atoms): 10 s on 4 vCPUs (AMD EPYC).", "Our DFT code, r²SCAN single point, 5 runs (10 atoms): from 18 s (144 k-points, light settings) to 47 s (400 k-points) on 4 vCPUs (Intel Xeon), summing to 2.5 min.", "Our DFT code, r²SCAN relaxation, 2 runs (10 atoms, 5 steps): 15 s (144 k-points) and 33 s (400 k-points) on 16 vCPUs (Intel Xeon).", "Our DFT code, r²SCAN single point with band energies (10 atoms, 216 k-points, bands at 168 k-points): 22 s on 16 vCPUs (Intel Xeon).", "Our DFT code, r²SCAN single point with density of states (10 atoms, 96 k-points, 768-point k-mesh for the density of states): 22 s on 16 vCPUs (Intel Xeon).", "Our DFT code, r²SCAN+SOC single point with density of states (10 atoms, 96 k-points, 768-point k-mesh for the density of states): 67 s on 16 vCPUs (Intel Xeon).", "Together these used 53 vCPU-minutes."]}}